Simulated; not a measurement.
{"formula": "AlN", "space_group": "F-43m", "property": "the optical frequencies, with the atoms that move in each", "method": {"name": "lattice dynamics at Γ, starting from the crystal as relaxed in r²SCANh", "program": "our DFT code", "run_in": "r²SCANh", "as_run": ["Our DFT code calculated the vibrations at Γ by perturbation theory in r²SCANh, for the relaxed crystal."], "in_general": "The harmonic frequencies at the zone centre of the primitive cell are calculated in the ground state's own method and magnetic order, for a metal or an insulator. They leave out the longitudinal shift, anharmonicity and the rest of the zone, so they can't show that a crystal is stable. Against 15 or more crystals' measurements, r²SCAN's and HSE06's highest frequency was typically 2 or 3% off, more if soft. Our DFT code gives the force constants, or VASP the forces on displaced atoms, from which our own scripts take them. The scripts impose the crystal's symmetry and the acoustic sum rule, and find the modes."}, "notes": ["Our DFT code calculated the vibrations at Γ by perturbation theory in r²SCANh, for the relaxed crystal."], "structure": {"cell": {"a": 4.361}, "sites": [["Al", "4a", 0, 0, 0], ["N", "4c", 0.25, 0.25, 0.25]], "relaxed_in": "r²SCANh", "starting_structure": "a calculated one from the Materials Cloud three-dimensional crystals database, as copied in the data set Massive Atomic Diversity"}, "values": {"lowest_optical_vibration_at_Γ_in_cm⁻¹": 670, "highest_vibration_at_Γ_without_the_longitudinal_shift_in_cm⁻¹": 670}, "notes_on_the_results": {"notes": ["Optical vibrations at Γ in cm⁻¹: 670 (×3). Its kinetic energy is 66% N and 34% Al. In a polar crystal these are the transverse frequencies.", "Each element's frequency in cm⁻¹, if one of its atoms moved in every primitive cell, all in step, with the other atoms held, as a root mean square over sites and directions: Al 392 and N 544. That leaves out the forces between an atom and its own copies, the nearest 3.1 Å away, so an atom that moved alone could be far faster. The root mean square of all the frequencies at Γ, with the three acoustic ones as zero, is 474 cm⁻¹."]}, "run_times": {"this_calculation": ["Our DFT code, r²SCANh DFPT Γ-point phonons with their ground state (2 atoms, 432 k-points): 25 s on 16 vCPUs (Intel Xeon)."]}}